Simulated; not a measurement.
{"formula": "LiReO2F4", "space_group": "P-42_1m", "property": "dielectric response", "method": {"name": "r²SCAN perturbation theory for the field, and r²SCAN+rVV10 finite displacements for the vibrations, at 0 K", "program": "dft", "known_error": "In our tests against measurements, in r²SCAN, electronic permittivities under 5, in transition metals' compounds, were typically 10% off (4 crystals), and static ones under 20 were 4% off (85, mostly measured at room temperature)."}, "notes": ["The indices and the reflectance, at normal incidence, hold well below the gap and above the vibrations, and the polarisability is by Clausius and Mossotti's relation. A single permittivity is a mean over directions, and the single index and the reflectance follow from the mean electronic permittivity. The principal indices are listed lowest first, and the birefringence is their spread.", "Tensors have x along a and y in the plane of a and b, and a Born tensor is that of the atom at its site's listed position, with a row for each direction of the field. An element's sites are numbered in the structure's order.", "The listed frequencies are harmonic, at Γ and transverse, with each degenerate set given once, and a negative one is imaginary. Stability away from Γ wasn't calculated.", "The static permittivity is for a cell that keeps its shape, so it leaves out any part from a piezoelectric strain.", "The values leave out spin–orbit coupling.", "The remaining notes are on the crystal's structure and ground state.", "The gap of a halide in r²SCAN+rVV10 is typically 25 to 35% too narrow, by our tests.", "With spin–orbit coupling a gap in r²SCAN+rVV10 is usually too narrow, so it needn't be nearer the real one than the gap without."], "caution": "Some of these results are doubtful; see the notes after them.", "values": {"static_permittivity": 5.92, "electronic_permittivity": 2.63, "ionic_permittivity": 3.29, "refractive_index": 1.62, "principal_refractive_indices": [1.621, 1.621, 1.622], "birefringence": 0.001, "reflectance_below_the_gap": 0.056, "electronic_polarisability_Å3_per_formula_unit": 7.94, "static_permittivity_tensor": [[6.69, 0, 0], [0, 6.69, 0], [0, 0, 4.37]], "electronic_permittivity_tensor": [[2.63, 0, 0], [0, 2.63, 0], [0, 0, 2.63]], "born_charges_e": [{"site": "Li", "mean": 1.25, "tensor": [[1.21, -0.05, 0], [-0.05, 1.21, 0], [0, 0, 1.34]]}, {"site": "Re", "mean": 4.72, "tensor": [[4.88, -0.17, 0], [-0.17, 4.88, 0], [0, 0, 4.4]]}, {"site": "O", "mean": -0.87, "tensor": [[-0.91, -0.37, 0.48], [-0.37, -0.91, 0.48], [0.5, 0.5, -0.8]]}, {"site": "F1", "mean": -1.15, "tensor": [[-0.96, -0.3, -0.48], [-0.3, -0.96, -0.48], [-0.42, -0.42, -1.53]]}, {"site": "F2", "mean": -0.96, "tensor": [[-1.17, -0.71, -0.29], [-0.71, -1.17, -0.29], [-0.24, -0.24, -0.54]]}], "infrared_active_frequencies_cm-1": [59, 129, 157, 216, 239, 252, 270, 272, 328, 340, 357, 397, 452, 455, 483, 625, 652, 1016, 1049], "permittivity_that_each_adds": [0.01, 0.1, 0.15, 0.62, 0.24, 0.88, 0.25, 0.06, 0.0, 0.01, 0.09, 0.06, 0.13, 0.04, 0.36, 0.18, 0.03, 0.05, 0.02], "other_optical_frequencies_cm-1": [-28, 82, 91, 177, 222, 252, 340, 348, 351, 394, 412, 518, 670, 1064], "highest_polar_longitudinal_frequency_cm-1": 1064}, "structure": {"cell": {"a": 4.644, "c": 8.763}, "sites": [["Li", "2c", 0, 0.5, 0.0801], ["Re", "2c", 0, 0.5, 0.7219], ["O", "4e", 0.2, 0.7, 0.6023], ["F", "4e", 0.1885, 0.6885, 0.9047], ["F", "4e", 0.2195, 0.7195, 0.2402]], "relaxed_in": "r²SCAN+rVV10", "starting_structure": "a measured one from the Crystallography Open Database"}, "ground_state": {"method": "r²SCAN+rVV10", "program": "dft", "energy_above_hull_meV_per_atom": 0, "magnetic_order": "none"}, "notes_on_the_results": {"notes": ["Of the 3.29 that the ions add to the mean permittivity, 0.88 comes from the vibration at 252 cm⁻¹ (kinetic energy 44% F, 34% O and 21% Re), 0.62 from that at 216 cm⁻¹ (44% Li, 38% F and 11% O) and 0.36 from that at 483 cm⁻¹ (75% F and 21% Li).", "The lowest optical vibration's kinetic energy is 69% F and 31% O, and the highest one's 94% O.", "The lowest frequency is too near zero to tell whether the crystal would distort, since for such a vibration a real one under 30 cm⁻¹ can't be told from an imaginary one.", "By site, the lowest vibration's kinetic energy is 49% F2, 31% O and 20% F1."]}, "run_times": {"this_property": ["r²SCAN+rVV10 finite-difference Γ-point phonons with their ground state (16 atoms, 75 k-points): 52 s on 16 vCPUs (AMD EPYC).", "r²SCAN DFPT permittivity and Born charges with their ground state (16 atoms, 75 k-points, further k-points of its own for the field's response): 13 s on 16 vCPUs (AMD EPYC).", "Together these used 17 vCPU-minutes."]}}